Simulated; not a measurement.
{"formula": "HfRh4Si2", "space_group": "Pnma", "property": "electric field gradients and quadrupole couplings", "method": {"name": "r²SCAN", "program": "dft", "known_error": "In our tests on 74 crystals, 83 quadrupole couplings of various elements lay typically 10% from the measured ones, and within 25% four times in five, though small ones can be far off."}, "notes": ["The gradients are for atoms at rest. Vzz is the tensor's principal value of largest size. A coupling is the size of eQVzz/h, for the isotope's tabulated quadrupole moment Q (Stone, IAEA, INDC(NDS)-0833, 2021). A site's number counts its element's sites in the structure's order.", "Spin–orbit coupling is left out, which can move the gradients at and beside Hf. In our tests it moved some heavy elements' by next to nothing, and Bi's in Bi₂Se₃ by over half."], "caution": "Some of these results are doubtful; see the notes after them.", "structure": {"cell": {"a": 11.107, "b": 4.039, "c": 8.814}, "sites": [["Hf", "4c", 0.1757, 0.25, 0.1432], ["Rh", "4c", 0.1587, 0.25, 0.491], ["Rh", "4c", 0.2366, 0.25, 0.8044], ["Rh", "4c", 0.4401, 0.25, 0.1716], ["Rh", "4c", 0.4994, 0.25, 0.6144], ["Si", "4c", 0.3611, 0.25, 0.4141], ["Si", "4c", 0.443, 0.25, 0.8829]], "relaxed_in": "r²SCAN", "starting_structure": "a guess, made by putting other elements into another crystal's structure, and relaxing or resizing it with learned potentials"}, "values": {"sites": {"Hf": {"Vzz_1e21_V_per_m2": 11.8, "asymmetry": 0.55, "Vzz_axis": "at 79° to its shortest bond (to Rh)", "isotope": "177Hf", "quadrupole_coupling_size_MHz": 960, "highest_NQR_line_MHz": 199}, "Rh1": {"Vzz_1e21_V_per_m2": -4.85, "asymmetry": 0.01}, "Rh2": {"Vzz_1e21_V_per_m2": 3.82, "asymmetry": 0.55}, "Rh3": {"Vzz_1e21_V_per_m2": 1.78, "asymmetry": 0.25}, "Rh4": {"Vzz_1e21_V_per_m2": 3.34, "asymmetry": 0.93}, "Si1": {"Vzz_1e21_V_per_m2": 2.12, "asymmetry": 0.11}, "Si2": {"Vzz_1e21_V_per_m2": 1.67, "asymmetry": 0.76}}}, "ground_state": {"method": "r²SCAN", "program": "dft", "energy_above_hull_meV_per_atom": 0, "magnetic_order": "none"}, "notes_on_the_results": {"notes": ["At Rh1, Rh2, Rh3, Rh4, Si1 and Si2, a coarser mesh of k-points may change the gradient by up to a quarter, or by 0.04 × 10²¹ V/m² where it is small.", "Where the asymmetry is near 1, Vzz's sign and axis say little."]}, "run_times": {"this_property": ["r²SCAN single point with electric field gradients, 2 runs (28 atoms): 17 s (120 k-points) and 48 s (264 k-points) on 16 vCPUs."]}}